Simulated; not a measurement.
{"formula": "K8AuI4Br3", "space_group": "R-3m", "property": "relaxed structure and formation energy", "method": {"name": "r²SCAN+rVV10", "program": "our DFT code"}, "notes": ["A learned potential took the relaxation's first steps, and DFT finished it. No distortion of lower symmetry was looked for, except any that an order of spins or orbitals brings, so the crystal may be unstable against one.", "The values with spin–orbit coupling rest on a further run, with no atom moved. All the others leave it out. In our tests on six compounds, our DFT code and VASP differed by 0.01 eV per atom on average in the coupling's effect on the formation energy.", "The hull is built from a list of measured and predicted phases of these elements, in the same method. Most of those were relaxed by a learned potential and then loosely by DFT, which in a few left the potential's cell as it was.", "In our tests the cohesive energies of 22 transition metals missed by 0.4 eV per atom on average, and a compound carries its elements' errors in proportion.", "A label such as K1 counts that element's sites, in the structure's order.", "The formation energy is relative to bcc K, fcc Au, solid I₂ and solid Br₂.", "Our list of phases has no other structure of this formula, so none was compared.", "In our tests on compounds of Rh, Ir, Pd, Pt or Au with oxygen or a halogen, the gap in r²SCAN+rVV10 was typically 30 to 50% narrower than HSE06's, which may itself be too wide.", "With spin–orbit coupling a gap in r²SCAN+rVV10 is usually too narrow, so it needn't be nearer the real one than the gap without."], "caution": "Some of these results are doubtful; see the notes after them.", "values": {"formation_energy_eV_per_atom": -1.599, "energy_above_hull_meV_per_atom": 24, "cohesive_energy_eV_per_atom": 2.94, "band_gap_eV": 4.13, "density_g_per_cm3": 3.35, "volume_Å3_per_atom": 38.94, "magnetic_order": "none", "formation_energy_with_spin_orbit_eV_per_atom": -1.582, "band_gap_with_spin_orbit_eV": 3.93, "dimensions_of_bonding": 3, "is_polar": false, "nearest_neighbours_Å": {"K–Br": 3.31, "K–Au": 3.33, "K–I": 3.45}, "neighbours": {"K1": "3 Br at 3.31 Å and 3 I at 3.47 Å [KBr₃I₃ octahedron]", "K2": "2 Br at 3.31 Å, 1 Au at 3.33 Å and 3 I (1 at 3.45 and 2 at 3.47 Å)", "Au": "6 K at 3.33 Å [octahedron]", "I1": "6 K at 3.45 Å", "I2": "6 K at 3.47 Å", "Br": "6 K at 3.31 Å"}, "lowest_mixture_of_other_formulas": [{"formula": "KI", "space_group": "Fm-3m", "share_of_atoms": 0.5, "formation_energy_eV_per_atom": -1.693, "structure_is_from": "the Materials Project"}, {"formula": "KBr", "space_group": "Fm-3m", "share_of_atoms": 0.375, "formation_energy_eV_per_atom": -1.979, "structure_is_from": "the Materials Project"}, {"formula": "K3Au2", "space_group": "C2/c", "share_of_atoms": 0.062, "formation_energy_eV_per_atom": -0.233, "structure_is_from": "our own calculations"}, {"formula": "K2Au3", "space_group": "Immm", "share_of_atoms": 0.062, "formation_energy_eV_per_atom": -0.31, "structure_is_from": "the Materials Project"}], "energy_above_that_mixture_meV_per_atom": 24}, "structure": {"cell": {"a": 9.595, "c": 23.442}, "sites": [["K", "6c", 0, 0, 0.2561], ["K", "18h", 0.1656, 0.8344, 0.589], ["Au", "3a", 0, 0, 0], ["I", "3b", 0, 0, 0.5], ["I", "9d", 0.5, 0, 0.5], ["Br", "9e", 0.5, 0, 0]], "relaxed_in": "r²SCAN+rVV10", "before_relaxation": {"source": "a calculated one from the Alexandria database", "space_group": "R-3m", "cell": {"a": 9.838, "c": 24}, "sites": [["K", "6c", 0, 0, 0.2553], ["K", "18h", 0.1648, 0.8352, 0.588], ["Au", "3a", 0, 0, 0], ["I", "3b", 0, 0, 0.5], ["I", "9d", 0.5, 0, 0.5], ["Br", "9e", 0.5, 0, 0]]}}, "notes_on_the_results": {"notes": ["No moments survive from a start with parallel spins.", "Whether the band gap is direct is left open, since the calculated cell is nearly 4 copies of a smaller one, whose bands it folds together."], "on_the_method": {"known_error": "On compounds with a large volume per atom in our tests, it missed measured formation enthalpies by 0.06 eV per atom and volumes by 1.7% on average. Its competing phases and elements may have used any of our builds. Put on one zero, their energies agreed within 0.13 meV per atom in nine of ten, but about one magnetic run in fifty ended in another state."}}, "run_times": {"relaxation_and_ground_state": ["The learned potential PET-MAD, first guess at the structure, which DFT may not use (16 atoms): 10 s on 4 vCPUs (Intel Xeon).", "Our DFT code, r²SCAN+rVV10 single point, 2 runs (16 atoms): 7 s (2×2×2 k-mesh) and 10 s (16 k-points, spin-polarised) on 4 vCPUs (AMD EPYC).", "Our DFT code, r²SCAN+rVV10 relaxation, 2 runs (16 atoms): 5 s (16 k-points, 5 steps) and 16 s (4×4×4 k-mesh, 2 steps) on 16 vCPUs.", "Our DFT code, r²SCAN+rVV10 single point with band energies, 2 runs (16 atoms, 16 k-points): 13 s (bands at 27 k-points) and 17 s (bands at 47 k-points) on 16 vCPUs (Intel Xeon).", "Our DFT code, r²SCAN+rVV10+SOC single point with band energies, 2 runs (16 atoms, 2×2×2 k-mesh): 7 s (with a search for the band edges over many further k-points) and 17 s (bands at 7 k-points) on 16 vCPUs.", "Together these used 22 vCPU-minutes."]}}